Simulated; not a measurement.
{"formula": "V2CoIr5", "space_group": "Pbam", "property": "electric field gradients and quadrupole couplings", "method": {"name": "r²SCAN", "program": "dft", "known_error": "These runs use the DFT code's usual PAW data, as the ground state did."}, "notes": ["The gradients are for atoms at rest. Vzz is the tensor's principal value of largest size. A coupling is the size of eQVzz/h, for the isotope's tabulated quadrupole moment Q (Stone, IAEA, INDC(NDS)-0833, 2021). A site's number counts its element's sites in the structure's order.", "Spin–orbit coupling is left out, which can move the gradients at and beside Ir. In our tests it moved some heavy elements' by next to nothing, and Bi's in Bi₂Se₃ by over half.", "The remaining notes are on the crystal's structure and ground state.", "r²SCAN puts the magnetic metals Cr, Fe and Co too low in energy beside many of their compounds, so one that has been made can seem unstable, most of all where that element is among its competing phases.", "r²SCAN can give a metal moments that are too large, or that the real one lacks, and can choose the wrong order."], "caution": "Some of these results are doubtful; see the notes after them.", "values": {"sites": {"V": {"Vzz_1e21_V_per_m2": -0.68, "asymmetry": 0.61, "isotope": "51V", "quadrupole_coupling_size_MHz": 0.857, "highest_NQR_line_MHz": 0.177}, "Co": {"Vzz_1e21_V_per_m2": -1.62, "asymmetry": 0.18, "isotope": "59Co", "quadrupole_coupling_size_MHz": 16.5, "highest_NQR_line_MHz": 3.51}, "Ir1": {"Vzz_1e21_V_per_m2": 8.58, "asymmetry": 0.16, "Vzz_axis": "at 46° to its shortest bond (to V)", "isotope": "191Ir", "quadrupole_coupling_size_MHz": 169, "highest_NQR_line_MHz": 85.0}, "Ir2": {"Vzz_1e21_V_per_m2": 7.44, "asymmetry": 0.27, "isotope": "191Ir", "quadrupole_coupling_size_MHz": 147, "highest_NQR_line_MHz": 74.3}, "Ir3": {"Vzz_1e21_V_per_m2": -5.79, "asymmetry": 0.34, "Vzz_axis": "at 79° to its shortest bond (to V)", "isotope": "191Ir", "quadrupole_coupling_size_MHz": 114, "highest_NQR_line_MHz": 58.2}}}, "structure": {"cell": {"a": 5.329, "b": 10.635, "c": 3.78}, "sites": [["V", "4g", 0.2505, 0.1227, 0], ["Co", "2b", 0, 0, 0.5], ["Ir", "2d", 0, 0.5, 0.5], ["Ir", "4g", 0.2337, 0.8802, 0], ["Ir", "4h", 0.0123, 0.2493, 0.5]], "relaxed_in": "r²SCAN", "starting_structure": "a calculated one from the Alexandria database"}, "ground_state": {"method": "r²SCAN", "program": "dft", "energy_above_hull_meV_per_atom": 34, "magnetic_order": "antiferromagnetic"}, "notes_on_the_results": {"notes": ["By Löwdin's projections in the DFT code, Ir1's d orbitals hold 7.92 electrons, and dxy + dx²−y² − (dxz + dyz)/2 − dz² is −0.06, with z along the axis of Vzz; Ir2's d orbitals hold 7.91 electrons, and dxy + dx²−y² − (dxz + dyz)/2 − dz² is −0.02, with z along the axis of Vzz; Ir3's d orbitals hold 7.91 electrons, and dxy + dx²−y² − (dxz + dyz)/2 − dz² is +0.03, with z along the axis of Vzz. These counts move charge from anions to cations, so they compare only between sites with like neighbours, and to about 0.03 electron. A positive imbalance makes Vzz more positive, but uneven p orbitals, which aren't counted, often outweigh it.", "The gradient at Ir1, Ir2 and Ir3 is less sure than the known error says.", "At V and Co, a coarser mesh of k-points may change the gradient by up to a quarter, or by 0.04 × 10²¹ V/m² where it is small.", "The gradients are those of the magnetic state, whose order, uneven filling of the orbitals or slight distortion can give a site a gradient or an asymmetry that the structure's symmetry forbids. Where it makes a site's atoms differ, the largest is given. Vzz runs from +6.90 to +7.44 at Ir2 and from −5.79 to −5.43 at Ir3. An NQR line leaves out the hyperfine field of that order, which would split it."]}, "run_times": {"this_property": ["r²SCAN single point with electric field gradients (32 atoms, 224 k-points, spin-polarised): 10 min on 16 vCPUs (Intel Xeon).", "r²SCAN single point with electric field gradients on a coarser k-mesh as a check (32 atoms, 126 k-points, spin-polarised): 5.5 min on 16 vCPUs (Intel Xeon).", "r²SCAN single point (32 atoms, 224 k-points, spin-polarised): 7.8 min on 16 vCPUs (Intel Xeon).", "Together these used 6.3 vCPU-hours."]}}